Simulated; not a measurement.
{"formula": "TaRh2Pd", "space_group": "P4/mmm", "property": "Bader charges", "method": {"name": "r²SCAN, with Bader's analysis of the density", "program": "our DFT code", "known_error": "In our tests on over 100 crystals, our DFT code's and VASP's mean charges of an element differed by 0.01 e in the median, and by about 0.3 e at most, in perchlorates, where our DFT code's match a calculation with all the electrons."}, "notes": ["A Bader charge is not an oxidation state: in a salt it's usually smaller, and in an alloy it also counts how the atoms share the space.", "Our own script averages the atoms' charges, and gives any maximum of the density on a bond between two like atoms of a non-metal or metalloid to those atoms.", "Electrons between the atoms, as in an electride, count as an atom's unless the density has a maximum there.", "The values leave out spin–orbit coupling."], "structure": {"cell": {"a": 3.937, "c": 3.784}, "sites": [["Ta", "1a", 0, 0, 0], ["Rh", "2e", 0, 0.5, 0.5], ["Pd", "1c", 0.5, 0.5, 0]], "relaxed_in": "r²SCAN", "starting_structure": "a calculated one from the Alexandria database"}, "values": {"mean_charges_e": {"Ta": 1.59, "Rh": -0.54, "Pd": -0.5}, "mean_basin_volumes_Å3": {"Ta": 12.5, "Rh": 15.5, "Pd": 15.1}}, "ground_state": {"method": "r²SCAN", "program": "our DFT code", "energy_above_hull_meV_per_atom": 32, "magnetic_order": "none"}, "run_times": {"this_property": ["Our DFT code, r²SCAN single point with Bader charges (4 atoms, 3,456 k-points): 20 s on 4 vCPUs (AMD EPYC)."]}}